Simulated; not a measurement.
{"formula": "Cu(SCN)2", "space_group": "P-1", "property": "Bader charges", "method": {"name": "r²SCAN+rVV10, with Bader's analysis of the density", "program": "our DFT code", "known_error": "In our tests on over 100 crystals, our DFT code's and VASP's mean charges of an element differed by 0.01 e in the median, and by about 0.3 e at most, in perchlorates, where our DFT code's match a calculation with all the electrons."}, "notes": ["A Bader charge is not an oxidation state: in a salt it's usually smaller, and in an alloy it also counts how the atoms share the space.", "Our own script averages the atoms' charges, and gives any maximum of the density on a bond between two like atoms of a non-metal or metalloid to those atoms.", "The remaining notes are on the crystal's structure and ground state.", "Without a U, the gap in r²SCAN+rVV10 of a compound with moments on an open d shell can be several times too narrow.", "r²SCAN+rVV10 can choose the wrong magnetic order, or give one to a crystal that really has none."], "structure": {"cell": {"a": 3.829, "b": 5.47, "c": 6.006, "alpha": 79.43, "beta": 85.27, "gamma": 71.05}, "sites": [["Cu", "1a", 0, 0, 0], ["C", "2i", 0.2268, 0.5131, 0.7868], ["N", "2i", 0.1621, 0.7196, 0.8379], ["S", "2i", 0.3232, 0.225, 0.7145]], "relaxed_in": "r²SCAN+rVV10", "starting_structure": "a measured one from the Crystallography Open Database"}, "values": {"mean_charges_e": {"Cu": 1.01, "C": 0.59, "N": -1.39, "S": 0.3}, "mean_basin_volumes_Å3": {"Cu": 11.1, "C": 10.0, "N": 17.4, "S": 25.5}}, "ground_state": {"method": "r²SCAN+rVV10", "program": "our DFT code", "energy_above_hull_meV_per_atom": 341, "magnetic_order": "antiferromagnetic"}, "run_times": {"this_property": ["Our DFT code, r²SCAN+rVV10 single point with Bader charges (14 atoms, 175 k-points, spin-polarised): 36 s on 16 vCPUs (AMD EPYC)."]}}